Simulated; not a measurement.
{"formula": "SrLa2Cr2O7", "space_group": "I4/mmm", "property": "electronic permittivity and Born charges", "method": {"name": "HSE06 perturbation theory, with the ions held, on the structure from r²SCAN+U (U = 1 eV on Cr), in its magnetic order and averaged over that order's domains", "program": "dft", "known_error": "In our tests of HSE06 on 15 magnetic insulators, beside four in which it gave no value or didn't finish, the electronic permittivity was typically 6% from the measured one, and no crystal's mean error was much over 10%, except in two compounds of Eu, whose values were 20 and 51% too high."}, "notes": ["The indices and the reflectance, at normal incidence, hold well below the gap and above the vibrations, and the polarisability is by Clausius and Mossotti's relation. A single permittivity is a mean over directions, and the single index and the reflectance follow from the mean electronic permittivity. The principal indices are listed lowest first, and the birefringence is their spread.", "Tensors have x along a and y in the plane of a and b, and a Born tensor is that of the atom at its site's listed position, with a row for each direction of the field. An element's sites are numbered in the structure's order.", "The structure's stability wasn't tested in HSE06.", "The remaining notes are on the crystal's structure and ground state.", "In our tests on oxides, the gap in r²SCAN with a U missed measured ones by 0.5 eV on average, and was about as often too wide as too narrow.", "r²SCAN+U can choose the wrong magnetic order, or give one to a crystal that really has none."], "values": {"electronic_permittivity": 4.6, "refractive_index": 2.15, "principal_refractive_indices": [2.133, 2.133, 2.17], "birefringence": 0.037, "reflectance_below_the_gap": 0.133, "electronic_polarisability_Å3_per_formula_unit": 19.9, "electronic_permittivity_tensor": [[4.55, 0, 0], [0, 4.55, 0], [0, 0, 4.71]], "born_charges_e": [{"site": "Sr", "mean": 2.72, "tensor": [[2.66, 0, 0], [0, 2.66, 0], [0, 0, 2.84]]}, {"site": "La", "mean": 4.02, "tensor": [[3.95, 0, 0], [0, 3.95, 0], [0, 0, 4.15]]}, {"site": "Cr", "mean": 3.49, "tensor": [[3.48, 0, 0], [0, 3.48, 0], [0, 0, 3.5]]}, {"site": "O1", "mean": -2.48, "tensor": [[-1.65, 0, 0], [0, -1.65, 0], [0, 0, -4.15]]}, {"site": "O2", "mean": -2.59, "tensor": [[-2.19, 0, 0], [0, -2.19, 0], [0, 0, -3.38]]}, {"site": "O3", "mean": -2.52, "tensor": [[-3.55, 0, 0], [0, -2.19, 0], [0, 0, -1.81]]}]}, "structure": {"cell": {"a": 3.894, "c": 20.166}, "sites": [["Sr", "2a", 0, 0, 0], ["La", "4e", 0, 0, 0.1798], ["Cr", "4e", 0, 0, 0.4041], ["O", "2b", 0, 0, 0.5], ["O", "4e", 0, 0, 0.2984], ["O", "8g", 0, 0.5, 0.1019]], "relaxed_in": "r²SCAN+U (U = 1 eV on Cr)", "starting_structure": "a guess, made by putting other elements into a known structure and scaling its cell"}, "ground_state": {"method": "r²SCAN+U", "program": "dft", "energy_above_hull_meV_per_atom": 18, "magnetic_order": "antiferromagnetic"}, "run_times": {"this_property": ["HSE06 single point (24 atoms, 20 k-points, spin-polarised): 1.7 min on 16 vCPUs (Intel Xeon).", "HSE06 DFPT permittivity and Born charges with their ground state (24 atoms, 20 k-points, further k-points of its own for the field's response, spin-polarised): 6.5 min on 32 vCPUs (Intel Xeon).", "Together these used 3.9 vCPU-hours."]}}